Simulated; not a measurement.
{"material": "amorphous SiO₂/largely crystalline HfO₂ with an oxide layer of 75% Gd and 25% Ge", "family": "dipole layers between amorphous silica and largely crystalline hafnia", "design": {"dopant": "Ge", "codopant": "Gd", "share": 75}, "added_cations_1e14_per_cm2": {"Gd": 5.44, "Ge": 1.81}, "method": "Learned potentials made this structure. NEP89 quenched the two films, and PET-MAD relaxed them, and then, with every mass set to 25 u, melted the middle of the stack at 5000 K, held it at 3200 K for 4.5 ps, cooled it to 1400 K in 9 ps and then to 100 K, and relaxed it. r²SCAN in VASP at 420 eV (PAW, Γ point, dipole correction) then relaxed it for up to 12 steps, towards 0.12 eV/Å. Atoms tagged 0 stayed where the potentials put them, and those tagged 2 moved as one body. A threshold shift is the vacuum step of a blank, which is the same stack with a layer of HfO₂, less this stack's. The learned potential is poor for open 4f shells, so it melted Y in place of Gd, and only the DFT relaxation tells the two apart. There Gd is trivalent, with its 4f electrons held in the core, so their levels are left out of the gap. Our DFT code has no PAW file of Eu, Gd or Yb with 4f in the core, so VASP calculated these cells. The undoped ones are our DFT code's.", "check_against_measurements": "This method missed its check: for six elements, differences between mean shifts were 0.32 V off, where 0.25 was allowed and predicting no change gives 0.44. That supports a large change's direction, and not its size. The other quantities are unchecked. Measured with Gd alone, in other stacks: about −0.35 V from a cap of unknown dose, though +0.11 V without the gate's silicon overlayer (Caraveo-Frescas et al., Applied Physics Letters, 2012). No measured shift was compared for Ge.", "limits": "There is no silicon channel, gate metal or fixed charge, and the layer was put at the interface by hand. The potentials have no explicit long-range electrostatics. PET-MAD's energies favour large dipoles more than r²SCAN's do, so it probably exaggerates differences between layers. The slab's free faces can set its gap. The melt's height is fixed by an assumed volume for each oxide, which the added thickness mostly repeats.", "note": "This is one small glass. Its step scatters from glass to glass by 0.6 to 1.2 V, depending on the layer, so only the mean of many is a prediction. A state's shares are of its weight inside VASP's PAW spheres, and another division would give other shares.", "zero_of_the_shifts": "The blank only adds HfO₂ to HfO₂, which should shift nothing, yet its vacuum step lies 0.26 ± 0.05 V from that of the stack with no layer, for an unknown cause. So the zero of these shifts is unsure by about that much, and those from the blank were mostly more negative than the measured ones.", "threshold_shift_of_all_cells_V": {"mean": -0.382, "standard_error": 0.074, "cells": 127, "mean_from_the_stack_with_no_layer": -0.122}, "r2SCAN": {"vacuum_step_hafnia_less_silica_eV": -0.019, "slab_gap_eV": 3.897, "highest_filled_state_shares": {"Si": 0.0, "O": 0.94, "Hf": 0.06, "Gd": 0.0, "Ge": 0.0}, "lowest_empty_state_shares": {"Si": 0.15, "O": 0.49, "Hf": 0.13, "Gd": 0.12, "Ge": 0.12}, "threshold_shift_V": -1.776, "largest_force_left_eV_per_angstrom": 0.123, "dopants": {"Gd": {"effective_coordination_number": 5.71, "oxygen_bond_angstrom": 2.323, "share_of_its_oxygens_on_Si": 0.24, "share_of_its_oxygens_on_Hf": 0.76}, "Ge": {"effective_coordination_number": 3.91, "oxygen_bond_angstrom": 1.753, "share_of_its_oxygens_on_Si": 0.12, "share_of_its_oxygens_on_Hf": 0.75}}, "Si_O_Si_bridges": 44, "oxygens_on_one_Si": 8, "O_O_bonds": 0}, "structure_from_the_learned_potentials": {"cell_angstrom": [10.5, 10.5, 29.0], "elements": "Si O O Si O O Si O O O O O O O O O O O Si Si O Si O O O O Si Si O O Si O O Si Si O Si O Si Si O O O O Si Si O O O O O O O Si Si O O O Si Si Si O O Si O O O Si O O O Si O O O O Hf O O O O Hf O O O O Hf O O O O O O Hf O Hf O O Hf O O O O Hf Hf Hf Hf Hf O Hf Hf Hf Hf O Hf Hf Hf O Hf O O O O Hf O Hf O O O O O O O O O O Hf O O Hf O Hf O O O Gd O Gd O O O Gd Ge O O O Gd Gd O O Ge O Gd O O", "tags": "001001101000110110010000100110111011001001111000011011011100100101110101111211211112112222121222212212221121211121221122111221112212122211222112111111111111111111111", "positions_angstrom": [[9.808, 4.388, 5.958], [6.827, 3.411, 7.752], [7.053, 7.775, 12.352], [0.954, 9.727, 6.405], [6.502, 7.398, 5.409], [4.857, 6.634, 9.923], [2.955, 4.458, 9.12], [2.878, 5.903, 8.314], [8.321, 7.668, 9.802], [0.759, 0.532, 5.42], [5.803, 4.938, 5.961], [9.678, 7.114, 7.413], [5.444, 4.936, 12.373], [0.188, 1.371, 15.844], [9.866, 4.404, 7.573], [4.853, 10.241, 10.8], [9.533, 1.505, 11.892], [4.779, 7.23, 7.246], [6.358, 0.833, 6.393], [8.748, 0.304, 11.085], [8.28, 4.0, 5.564], [10.03, 7.358, 5.85], [0.396, 3.266, 5.465], [7.738, 0.859, 7.292], [6.154, 4.4, 10.075], [0.888, 8.255, 5.724], [6.811, 3.658, 6.155], [8.353, 7.848, 11.456], [2.46, 9.706, 11.362], [4.859, 0.7, 7.109], [10.433, 4.18, 9.063], [3.638, 7.563, 13.366], [5.288, 2.201, 12.003], [3.263, 0.778, 7.544], [5.799, 3.302, 8.958], [3.45, 4.662, 10.67], [3.914, 7.117, 8.59], [10.159, 9.804, 7.427], [5.771, 1.059, 10.944], [6.037, 6.415, 6.604], [4.265, 3.652, 8.571], [10.137, 4.207, 12.223], [5.93, 1.8, 9.523], [1.516, 3.717, 9.015], [4.978, 5.264, 10.811], [0.844, 1.93, 6.27], [7.196, 6.24, 7.763], [6.655, 10.052, 5.412], [10.175, 5.834, 5.283], [8.179, 0.225, 14.594], [10.492, 5.556, 9.953], [2.39, 1.992, 6.833], [3.4, 8.553, 9.136], [1.696, 0.819, 15.624], [7.415, 8.677, 5.806], [9.168, 9.361, 11.768], [9.408, 3.236, 9.949], [3.123, 0.697, 9.159], [9.21, 0.554, 7.939], [8.287, 7.394, 8.181], [9.148, 3.093, 11.576], [6.299, 2.237, 5.549], [8.869, 8.301, 5.162], [3.425, 9.881, 10.086], [10.222, 1.77, 7.47], [7.661, 3.366, 12.155], [7.197, 0.48, 11.391], [6.12, 3.421, 12.742], [7.6, 8.695, 7.449], [9.083, 0.354, 9.527], [2.43, 9.941, 7.073], [0.01, 5.662, 11.574], [4.532, 8.467, 18.945], [9.705, 0.057, 20.111], [6.022, 5.276, 20.203], [6.284, 9.065, 23.827], [7.968, 5.011, 19.39], [8.677, 4.262, 17.701], [2.786, 9.068, 23.828], [8.185, 8.975, 18.252], [7.267, 6.321, 18.07], [8.148, 1.432, 19.727], [6.632, 0.756, 16.777], [4.531, 6.662, 21.824], [1.22, 0.716, 18.201], [9.723, 5.423, 20.153], [4.529, 2.665, 23.4], [9.783, 6.626, 23.785], [1.033, 9.387, 22.015], [2.783, 3.813, 23.838], [5.011, 5.659, 15.389], [6.28, 1.372, 23.771], [3.154, 2.837, 19.494], [2.783, 0.002, 22.295], [1.025, 1.417, 21.815], [6.285, 0.003, 22.298], [4.529, 1.412, 21.815], [9.879, 9.006, 16.129], [9.784, 0.006, 22.301], [9.784, 9.07, 23.833], [2.54, 6.838, 17.38], [4.534, 9.385, 22.009], [8.033, 1.416, 21.819], [4.535, 7.919, 23.405], [10.017, 9.819, 18.25], [1.505, 1.839, 19.823], [1.03, 2.664, 23.405], [2.825, 9.716, 18.39], [6.278, 3.813, 23.828], [4.473, 6.59, 19.701], [8.253, 7.461, 16.764], [10.14, 2.979, 17.322], [8.036, 7.919, 23.406], [7.71, 6.355, 15.187], [6.281, 5.253, 22.304], [2.782, 5.254, 22.311], [6.106, 9.628, 17.985], [4.469, 5.207, 18.278], [1.034, 7.921, 23.41], [9.781, 1.374, 23.776], [10.173, 6.676, 17.131], [8.947, 1.081, 17.706], [6.612, 0.196, 19.762], [9.783, 5.256, 22.312], [8.036, 6.665, 21.823], [1.137, 7.714, 16.27], [6.43, 8.463, 16.317], [10.129, 2.628, 19.376], [8.034, 4.139, 22.018], [8.037, 9.388, 22.013], [2.783, 5.753, 20.195], [2.783, 6.626, 23.781], [1.571, 0.371, 14.006], [2.779, 1.371, 23.766], [1.032, 4.14, 22.023], [6.286, 6.623, 23.776], [2.942, 9.555, 13.28], [4.363, 0.113, 17.506], [4.528, 4.136, 22.013], [8.031, 2.667, 23.405], [9.78, 3.816, 23.837], [4.972, 3.451, 19.052], [1.041, 8.521, 18.488], [1.029, 6.667, 21.827], [5.185, 3.148, 17.112], [10.018, 9.936, 14.054], [2.666, 0.099, 20.161], [3.271, 4.887, 16.452], [1.201, 4.173, 17.558], [4.496, 10.271, 14.098], [9.477, 6.806, 12.023], [4.875, 1.378, 15.587], [8.153, 1.17, 16.02], [1.781, 5.942, 15.04], [1.497, 6.065, 12.082], [1.212, 8.259, 14.038], [5.894, 7.353, 14.345], [6.849, 4.472, 16.033], [6.015, 3.13, 14.321], [8.503, 2.84, 15.757], [2.09, 6.744, 13.547], [2.073, 9.778, 16.268], [0.965, 6.001, 18.969], [2.803, 1.957, 15.809], [7.019, 3.08, 19.457]]}, "structure_after_r2SCAN": {"cell_angstrom": [10.5, 10.5, 29.0], "elements": "Si O O Si O O Si O O O O O O O O O O O Si Si O Si O O O O Si Si O O Si O O Si Si O Si O Si Si O O O O Si Si O O O O O O O Si Si O O O Si Si Si O O Si O O O Si O O O Si O O O O Hf O O O O Hf O O O O Hf O O O O O O Hf O Hf O O Hf O O O O Hf Hf Hf Hf Hf O Hf Hf Hf Hf O Hf Hf Hf O Hf O O O O Hf O Hf O O O O O O O O O O Hf O O Hf O Hf O O O Gd O Gd O O O Gd Ge O O O Gd Gd O O Ge O Gd O O", "tags": "001001101000110110010000100110111011001001111000011011011100100101110101111211211112112222121222212212221121211121221122111221112212122211222112111111111111111111111", "positions_angstrom": [[9.808, 4.388, 5.958], [6.827, 3.411, 7.752], [7.06, 7.895, 12.179], [0.954, 9.727, 6.405], [6.502, 7.398, 5.409], [4.875, 6.658, 9.888], [2.97, 4.465, 9.128], [2.878, 5.903, 8.314], [8.383, 7.689, 9.765], [0.759, 0.532, 5.42], [5.803, 4.938, 5.961], [9.678, 7.114, 7.413], [5.525, 5.019, 12.304], [0.512, 1.689, 15.378], [9.866, 4.404, 7.573], [4.621, 10.382, 11.048], [9.559, 1.53, 11.849], [4.779, 7.23, 7.246], [6.358, 0.833, 6.393], [8.724, 0.328, 11.072], [8.28, 4.0, 5.564], [10.03, 7.358, 5.85], [0.396, 3.266, 5.465], [7.738, 0.859, 7.292], [6.163, 4.409, 10.035], [0.888, 8.255, 5.724], [6.811, 3.658, 6.155], [8.424, 7.905, 11.409], [2.246, 9.714, 11.221], [4.859, 0.7, 7.109], [10.467, 4.21, 9.045], [3.84, 7.762, 12.962], [5.364, 2.288, 12.07], [3.263, 0.778, 7.544], [5.792, 3.286, 8.958], [3.485, 4.683, 10.666], [3.914, 7.117, 8.59], [10.159, 9.804, 7.427], [5.733, 1.103, 11.023], [6.037, 6.415, 6.604], [4.265, 3.652, 8.571], [10.257, 4.248, 12.162], [5.854, 1.785, 9.561], [1.54, 3.724, 9.002], [5.011, 5.305, 10.782], [0.844, 1.93, 6.27], [7.196, 6.24, 7.763], [6.655, 10.052, 5.412], [10.175, 5.834, 5.283], [8.452, 0.546, 14.315], [10.508, 5.595, 9.903], [2.39, 1.992, 6.833], [3.471, 8.594, 9.113], [2.064, 1.206, 15.313], [7.415, 8.677, 5.806], [9.228, 9.406, 11.696], [9.483, 3.233, 9.91], [3.136, 0.739, 9.147], [9.21, 0.554, 7.939], [8.287, 7.394, 8.181], [9.25, 3.141, 11.529], [6.299, 2.237, 5.549], [8.869, 8.301, 5.162], [3.314, 9.906, 10.065], [10.222, 1.77, 7.47], [7.749, 3.451, 12.002], [7.159, 0.457, 11.362], [6.254, 3.566, 12.659], [7.6, 8.695, 7.449], [9.048, 0.395, 9.514], [2.43, 9.941, 7.073], [0.071, 5.735, 11.527], [4.871, 8.885, 18.618], [10.108, 0.515, 19.732], [6.409, 5.689, 19.845], [6.678, 9.522, 23.42], [8.328, 5.387, 19.075], [8.97, 4.667, 17.351], [3.18, 9.524, 23.422], [8.547, 9.446, 17.942], [7.652, 6.782, 17.845], [8.513, 1.849, 19.366], [6.988, 1.161, 16.554], [4.925, 7.119, 21.418], [1.559, 1.152, 17.78], [10.078, 5.811, 19.804], [4.923, 3.121, 22.994], [10.176, 7.083, 23.379], [1.427, 9.844, 21.609], [3.176, 4.27, 23.432], [5.258, 6.011, 15.117], [6.674, 1.828, 23.365], [3.438, 3.296, 19.135], [3.177, 0.459, 21.889], [1.419, 1.873, 21.409], [6.679, 0.459, 21.892], [4.922, 1.868, 21.408], [10.238, 9.401, 15.843], [10.178, 0.463, 21.895], [10.178, 9.526, 23.427], [2.892, 7.218, 17.067], [4.928, 9.842, 21.603], [8.427, 1.872, 21.413], [4.928, 8.375, 22.999], [10.38, 10.255, 17.884], [1.81, 2.268, 19.415], [1.424, 3.121, 22.999], [3.175, 10.112, 18.06], [6.671, 4.27, 23.422], [4.893, 6.992, 19.305], [8.583, 7.888, 16.497], [10.419, 3.408, 16.961], [8.429, 8.375, 22.999], [7.967, 6.795, 14.964], [6.675, 5.71, 21.898], [3.175, 5.71, 21.904], [6.456, 10.044, 17.756], [4.889, 5.577, 17.923], [1.427, 8.377, 23.004], [10.175, 1.831, 23.37], [10.491, 7.084, 16.855], [9.33, 1.504, 17.332], [6.973, 0.606, 19.497], [10.177, 5.713, 21.905], [8.43, 7.121, 21.417], [1.468, 8.064, 15.996], [6.739, 8.876, 16.144], [10.407, 3.045, 19.006], [8.427, 4.595, 21.612], [8.431, 9.844, 21.606], [3.226, 6.151, 19.822], [3.177, 7.082, 23.375], [2.09, 0.736, 13.684], [3.173, 1.828, 23.36], [1.426, 4.597, 21.617], [6.68, 7.08, 23.37], [3.298, 9.782, 13.007], [4.714, 0.51, 17.235], [4.922, 4.592, 21.607], [8.425, 3.124, 22.999], [10.174, 4.272, 23.431], [5.298, 3.832, 18.77], [1.398, 8.943, 18.152], [1.423, 7.124, 21.421], [5.434, 3.445, 16.867], [10.411, 10.392, 13.806], [2.995, 0.561, 19.769], [3.545, 5.102, 16.184], [1.487, 4.541, 17.261], [4.899, 10.219, 13.975], [9.497, 6.829, 11.99], [5.185, 1.614, 15.322], [8.461, 1.566, 15.692], [2.012, 6.265, 14.801], [1.549, 6.236, 11.931], [1.549, 8.615, 13.8], [6.045, 7.844, 14.218], [7.109, 4.88, 15.794], [6.278, 3.356, 14.233], [8.836, 3.233, 15.382], [2.279, 7.029, 13.284], [2.448, 10.167, 15.95], [1.341, 6.49, 18.737], [3.124, 2.389, 15.515], [7.355, 3.461, 19.097]]}, "run_times": ["melt and quench of 2 cells with the learned potential PET-MAD, 64 runs (165 atoms): 3,140 to 6,475 s each on 4 vCPUs (AMD EPYC, Intel Xeon).", "r²SCAN relaxation in VASP, 128 runs (165 atoms): 1,196 to 7,557 s each on 16 vCPUs (AMD EPYC, Intel Xeon).", "HSE06 single point in VASP, 4 runs (165 atoms): 1,632 to 2,377 s each on 16 vCPUs (AMD EPYC)."]}